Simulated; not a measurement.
{"formula": "KCuMnS3", "space_group": "P2_1/m", "property": "electric field gradients and quadrupole couplings", "method": {"name": "r²SCAN", "program": "dft", "known_error": "In our tests on 74 crystals, none a known magnet or with a U, 83 quadrupole couplings lay typically 10% from the measured ones, but small ones can be far off, and in four salts with nearly degenerate d orbitals Fe's Mössbauer splittings were mostly 1.6 to 3 times too large."}, "notes": ["The gradients are for atoms at rest. Vzz is the tensor's principal value of largest size. A coupling is the size of eQVzz/h, for the isotope's tabulated quadrupole moment Q (Stone, IAEA, INDC(NDS)-0833, 2021). A site's number counts its element's sites in the structure's order.", "The gradients are those of the magnetic state, whose order, uneven filling of the orbitals or slight distortion can give a site a gradient or an asymmetry that the structure's symmetry forbids. Where it makes a site's atoms differ, the largest is given. An NQR line leaves out the hyperfine field of that order, which would split it.", "The remaining notes are on the crystal's structure and ground state.", "Without a U, r²SCAN can turn an insulating sulfide or selenide with moments into a metal, as r²SCAN did GaV₄S₈ in our tests, though most such metals had no gap in HSE06 either.", "r²SCAN can give a metal moments that are too large, or that the real one lacks, and can choose the wrong order."], "caution": "Some of these results are doubtful; see the notes after them.", "values": {"sites": {"K": {"Vzz_1e21_V_per_m2": -1.56, "asymmetry": 0.87, "isotope": "39K", "quadrupole_coupling_size_MHz": 2.28, "highest_NQR_line_MHz": 1.27}, "Cu": {"Vzz_1e21_V_per_m2": 1.92, "asymmetry": 0.95, "Vzz_axis": "at 88° to its shortest bond (to S)", "isotope": "63Cu", "quadrupole_coupling_size_MHz": 10.2, "highest_NQR_line_MHz": 5.81}, "Mn": {"Vzz_1e21_V_per_m2": -1.1, "asymmetry": 0.71, "isotope": "55Mn", "quadrupole_coupling_size_MHz": 8.75, "highest_NQR_line_MHz": 2.43}, "S1": {"Vzz_1e21_V_per_m2": -5.24, "asymmetry": 0.63, "isotope": "33S", "quadrupole_coupling_size_MHz": 8.79, "highest_NQR_line_MHz": 4.68}, "S2": {"Vzz_1e21_V_per_m2": -4.25, "asymmetry": 0.03, "isotope": "33S", "quadrupole_coupling_size_MHz": 7.12, "highest_NQR_line_MHz": 3.56}, "S3": {"Vzz_1e21_V_per_m2": 2.58, "asymmetry": 0.93, "isotope": "33S", "quadrupole_coupling_size_MHz": 4.33, "highest_NQR_line_MHz": 2.46}}}, "structure": {"cell": {"a": 8.14, "b": 3.617, "c": 8.902, "beta": 111.71}, "sites": [["K", "2e", 0.2264, 0.25, 0.2616], ["Cu", "2e", 0.0779, 0.25, 0.6003], ["Mn", "2e", 0.6762, 0.25, 0.1489], ["S", "2e", 0.1334, 0.25, 0.869], ["S", "2e", 0.5267, 0.25, 0.864], ["S", "2e", 0.7683, 0.25, 0.4364]], "relaxed_in": "r²SCAN", "starting_structure": "a calculated one from the Alexandria database"}, "ground_state": {"method": "r²SCAN", "program": "dft", "energy_above_hull_meV_per_atom": 15, "magnetic_order": "antiferromagnetic", "kind_of_order_is_decided_in_this_method": false}, "notes_on_the_results": {"notes": ["At Cu, a coarser mesh of k-points changes the gradient by 5%.", "By Löwdin's projections, Cu's d orbitals hold 9.71 electrons, and dxy + dx²−y² − (dxz + dyz)/2 − dz² is +0.02, with z along the axis of Vzz. These counts move charge from anions to cations, so they compare only between sites with like neighbours, and to about 0.03 electron. A positive imbalance makes Vzz more positive, but uneven p orbitals, which aren't counted, often outweigh it.", "At K, Mn, S1, S2 and S3, a coarser mesh of k-points may change the gradient by up to a quarter, or by 0.04 × 10²¹ V/m² where it is small.", "Where the asymmetry is near 1, Vzz's sign and axis say little.", "The remaining notes are on the crystal's structure and ground state.", "The magnetic order is undecided, since the lowest states are too close to rank with confidence."]}, "run_times": {"this_property": ["r²SCAN single point with electric field gradients, 2 runs (24 atoms, spin-polarised): 3.8 min (192 k-points) and 5.6 min (378 k-points) on 16 vCPUs (Intel Xeon).", "r²SCAN single point (24 atoms, 192 k-points, spin-polarised): 4.0 min on 16 vCPUs (Intel Xeon).", "Together these used 3.6 vCPU-hours."]}}